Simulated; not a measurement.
{"fragment": "Al(CH3)", "formula": "AlCH3", "face": "Al₃Ti(110)", "about": "Part of a network of reactions for the thermal atomic layer deposition of Al3Ti on itself. The slab was cut from the crystal at rev-vdW-DF2's lattice (a = 3.833, c = 8.610 Å), and is 8.1 Å thick, with its lowest 57% of atoms held and Al outermost. In rev-vdW-DF2 it had the lowest surface energy of 23 endings of 9 low-index faces that aren't polar, each in its smallest cell, at chemical potentials midway between those of the film's equilibria with its two neighbouring solids. In rev-vdW-DF2's tests of this slab with Cl, CO and an adatom, a finer k-mesh than the energies' moved an energy of adsorption by up to 0.03 eV (1.9%), a wider cell (where the site was the same) by 0.007 eV (0.5%), and more held layers by 0.07 eV (4.5%), where the percentages are of those energies' mean size.", "method": "Plane-wave PAW DFT. rev-vdW-DF2 made the structures and vibrations, from starts that learned potentials proposed, and r²SCAN+rVV10, optB88-vdW and RPBE are single points on those structures. optB88-vdW is close kin to rev-vdW-DF2, so their agreement shows little, and RPBE has no dispersion, so it binds large fragments too weakly. A star marks what is adsorbed. Each fragment is alone in its cell on a clean face, where a film that grows is crowded and rough. Energies are electronic, with no zero-point energy unless they say so. The slab is Al66Ti18, with its lowest 48 atoms held, in a cell of 1.40 nm² by 25 Å, with a dipole correction. Its k-mesh is 2×2 shifted for structures and 3×3 shifted for energies, which are extrapolated from a Gaussian smearing of 0.2 eV. Each energy had a search for lower electronic states. rev-vdW-DF2's also tested for a magnet, and the other methods have spin only where it found one. Free molecules and solids were relaxed in rev-vdW-DF2 too, in cells and meshes of their own, and each method has one cutoff for them and the slab. Atoms count as bonded within 1.22 times the sum of their covalent radii plus 0.1 Å, and hollows of different stacking aren't told apart. Wavenumbers are with the slab held still, so by the reduced mass the stretch of a bond to one of its atoms is too low, by up to about half where that atom is much the lighter.", "search": "The learned potential PET-MAD relaxed 40 starts, which were made by docking it at random sites. It then tried 16 changes to the lowest. Another learned potential relaxed 96 more starts. DFT relaxed 3 of the proposed structures.", "known_errors": ["Against 9 binding energies of H, O and small molecules on Ru, Rh and Ir, derived from measurements, the mean absolute error was 0.33 eV (29% of the mean size) in rev-vdW-DF2, 0.49 (43%) in r²SCAN+rVV10, 0.33 (29%) in optB88-vdW and 0.29 (25%) in RPBE. In rev-vdW-DF2, all of them were too strong. RPBE's error is mostly that of NH₃ and two alkanes, which it binds too weakly or not at all. In rev-vdW-DF2, 7 differences between them of over 0.2 eV (0.61 on average) were 25% off, and 100% had the right sign. So rev-vdW-DF2 missed our pass mark (0.2 eV and 25%, with differences under 50% off and 85% right in sign). Trends between faces are barely tested. No measured case had a halogen, a precursor or a large ligand, or was on Mo or a compound.", "In all 26 whole reactions that were checked against tabulated enthalpies (of metal halides, carbonyls and RuO₄), all four methods put the way from the gaseous precursor to the film too far uphill, by a mean 1.6 to 1.9 eV a molecule (47% to 57% of the mean size). Their spread doesn't show this error, and how it's shared among the steps is unknown.", "A random 75 early fragments were searched again, about three times as hard and from another seed. In rev-vdW-DF2 that found a state over 0.1 eV lower (3% of a mean formation energy) in 6 of them, by at most 0.8 eV. The larger ones among them had had about 50 to 65 starts on PET-MAD, where later ones have 112."], "formation_energy_eV": {"reaction": "Al(solid) + CH4(g) → Al(CH3)* + 0.5 H2(g)", "rev-vdW-DF2": 0.01, "r²SCAN+rVV10": 0.0, "optB88-vdW": -0.05, "RPBE": 0.24, "range": "0.29 eV, of values near zero (0.06 eV without RPBE)", "signs": "differ, but only by RPBE's"}, "in_rev-vdW-DF2": {"bonded": "Al to 4 Al and 1 Ti", "bonds_to_the_slab_Å": {"Al1–Ti(s)": [2.57], "Al1–Al(s)": [2.9, 2.9, 2.93, 2.93]}, "own_bonds_Å": {"Al1–C2": 1.97, "C2–H3": 1.1, "C2–H4": 1.1, "C2–H5": 1.1}, "bader_charge_e": -0.06, "bader_charges_e": {"Al1": 0.65, "C2": -0.74, "H3": 0.01, "H4": 0.01, "H5": 0.01}, "work_function_eV": {"clean": 4.3, "with_it": 4.17}, "d_band_centre_of_the_bonded_atoms_when_clean_eV": 1.23, "largest_move_of_a_slab_atom_Å": 0.07, "wavenumbers_cm-1": "33 50 79 122 158 209 617 625 632 1168 1394 1395 2933 3007 3016", "poses_and_their_eV_above_it_on_the_structures_mesh": [["Al to 4 Al and 1 Ti", 0.0], ["Al to 5 Al", 0.09]], "structure_Å": "Al1 0.00 0.00 1.29; C2 -0.07 -0.01 3.26; H3 -1.12 0.01 3.60; H4 0.43 0.88 3.68; H5 0.41 -0.91 3.67; Ti(s) 0.04 0.00 -1.28; Al(s) 1.43 2.20 -0.02; Al(s) -1.36 -2.20 -0.02; Al(s) -1.36 2.20 -0.02; Al(s) 1.43 -2.19 -0.02"}, "run_times": ["a search for a fragment's poses with the learned potential PET-MAD (89 atoms): 112 s on 16 vCPUs (AMD EPYC).", "relaxations with a learned potential, and not DFT (89 atoms): 11 s on one shared H100.", "rev-vdW-DF2 relaxation of a slab, 4 runs (84 to 89 atoms): 22 to 149 s each on 16 vCPUs (AMD EPYC, Intel Xeon).", "rev-vdW-DF2 single point on a slab, with a search for lower electronic states, 4 runs (84 to 89 atoms): 16 to 228 s each on 16 vCPUs (AMD EPYC).", "r²SCAN+rVV10 single point on a slab, with a search for lower electronic states, 2 runs (84 to 89 atoms): 87 to 126 s each on 16 vCPUs (AMD EPYC).", "optB88-vdW single point on a slab, with a search for lower electronic states, 2 runs (84 to 89 atoms): 23 to 38 s each on 16 vCPUs (AMD EPYC).", "RPBE single point on a slab, with a search for lower electronic states, 2 runs (84 to 89 atoms): 21 to 27 s each on 16 vCPUs (AMD EPYC).", "rev-vdW-DF2 force constants of an adsorbate by finite differences in the DFT code (89 atoms): 494 s on 16 vCPUs (Intel Xeon)."]}